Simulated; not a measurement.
{"film": "amorphous In–Ga–Zn oxide (In:Ga:Zn = 1:3:2)", "defect": "one H in an oxygen vacancy", "series": "Single H atoms in oxygen vacancies in amorphous In–Ga–Zn oxide (In:Ga:Zn = 1:3:2), from site to site", "method": "Plane-wave PAW DFT in our DFT code, at the one k-point (¼, ¼, ¼) and at the film's own fixed lattice. r²SCAN found the structures, with the middle of a smooth cutoff at 330 eV in the searches and then at 540 eV. HSE06, DD-PBE0 and HISS are single points at those structures, at 510 eV. DD-PBE0 has 1/ε∞ = 0.294 of exact exchange, by the film's calculated ε∞, and HISS is a double range-separated hybrid. An even number of electrons was relaxed without spin, and then tested for a lower magnetic state in r²SCAN, but in the hybrids only at saddles with a narrow gap. \"HSE06, relaxed\" is no single point, but has each structure converged again in HSE06. At each charge DFT relaxed starting structures about the site, and for a full shell that stayed there a learned potential proposed more. The lowest form at the site was taken, which needn't be the lowest in the cell. Where hops were searched, it then settled, step by step, into any lower minimum that it reaches with its electrons kept, either over less than 0.2 eV or, if that minimum is no hop away, by a way no higher than its lowest hop. Values are for the settled form unless they say otherwise. Only forms with the H on metal were searched, and a hydroxyl beside trapped electrons may lie lower. Further electrons count as the defect's if a metal within 4.2 Å of the H has a good share of them, so their trap may be a new bond beside it. Some starts at −1 moved metals or an O by 1 to 3 Å to make room for one, and how fast such a form arises is unknown. The learned potential followed up only the first round of those starts, and only where that gave a new or lower form. A formation energy has the Fermi level at the conduction edge, counts O from ½O₂ and H from ½H₂ at rest, and has Kumagai and Oba's correction for a charge's images. A level (q/q′) is the Fermi level at which those charges tie. Levels are counted from the same method's conduction edge in the perfect cell, with its atoms at rest, so a negative one is in the gap and a positive one in the band. That edge is at Γ, from a 2×2×2 mesh. Electrons that spread over more than a quarter of the atoms are the band's, and give no value. Atoms' shares and charges, lengths and harmonic wavenumbers are r²SCAN's. A free energy adds the ideal gas and three modes for each atom that comes or goes, and no other change in the film's vibrations or edges. To see whether the glass itself had relaxed, each full shell's form was undone, with any missing O put back in the best of up to 25 holes. A form one hop away wasn't, and may include such a gain. It's the end of one of the lowest few hops, and others may end lower. In, Ga and Zn count as bonded to O within 2.65, 2.35 and 2.5 Å, and to H within 2.45, 2.2 and 2.25. A bond to O is broken or made if it passes that by 0.15 Å on both sides. Coordinates are in Å from the O, the vacant site, the H or the middle of two H.", "film's_making": "The film is modelled by 8 cubic, periodic and stoichiometric cells of 168 atoms, with no surface and no hydrogen of their own. A learned potential cooled each from a melt, at 10 K/ps from 1,900 to 700 K, at no pressure. r²SCAN relaxed the cells to zero pressure, though a cube keeps a shear stress of about 1 GPa, and aged them: it put a vacancy (neutral, and +2) or a proton at each O, or a hydride beside each metal atom, relaxed, undid that and relaxed again, and kept any form that was over 0.04 eV lower with no O–O or metal–metal bond. A wider search can still find lower ones. A sputtered or ALD film isn't made so, and its structure may differ.", "known_errors": "At 34 sites r²SCAN's search was repeated with twice the effort and another seed. Of their 60 forms, 49 kept their energy within 0.05 eV. Seven came out lower, by up to 0.4 eV (about 30% of r²SCAN's gap), and four higher, by up to 0.75. Forms in five compositions were relaxed again in cells eight times as large, in r²SCAN at the lower cutoff and with no new search. Some bare vacancies then gave their electrons to the band, and fell by 0.4 to 1.5 eV (30% of r²SCAN's gap or more), so the small cell can hold forms that a film wouldn't. They were all three neutral ones whose filled level lay within 0.3 eV of the conduction edge, three of 13 from there to 0.7, and seven of nine at +1 within 0.6, but none of 13 deeper forms. With electrons kept at the defect, 39 levels moved by 0.05 eV (root mean square; 4% of that gap), and 81 formation energies by 0.06, but 20 others, in which more than five atoms move over 0.5 Å, by 0.18 (15%). At the same structures, 16 r²SCAN levels differed in VASP by 0.04 eV, and 40 formation energies by 0.07 (root mean squares; 3 and 5% of the gap). From each method's conduction edge, 29 levels lay on average 0.57 eV higher in r²SCAN than in the RPA with G₀W₀'s edge, and 0.40 higher in HSE06 (19 and 14% of G₀W₀'s gap). DD-PBE0's and HISS's differed from the RPA's by 2 and 5% of it (root mean squares), though their gaps are 17% wider. Those tests were made before starts that rearrange the film were added at −1. With about twice the starts, that form's energy then stayed within 0.05 eV at 11 of 16 sites, fell at two, by up to 0.7 eV (about half of r²SCAN's gap), and rose at three, by up to 0.5. In cells eight times as large, 20 forms with two electrons trapped beside one H were relaxed again too. Five of the nine whose filled level lay over r²SCAN's conduction edge or within 0.3 eV of it gave them to the band, but none of 11 deeper ones. With their electrons kept, their levels moved by 0.05 eV (root mean square; 3% of r²SCAN's gap). ", "lab_check": "We found no measured thermodynamic level or formation energy of this defect in an amorphous film, so those and their trends with composition are unchecked. In crystalline ZnO, r²SCAN makes H on an O site a shallow donor, as is observed. Five of hydrogen's harmonic wavenumbers in crystalline ZnO and In₂O₃ were 5.3% from measured ones in r²SCAN (root mean square, with the stretches' anharmonicity taken out), which just misses our bar of 5%. This defect's two were 8% low and 5% high. HSE06's gap of amorphous InGaZnO₄ is 21% under measured ones, and DD-PBE0's and HISS's are 8 to 9% over.", "cell": {"atoms": "In12 Ga36 Zn24 O96", "side_Å": 12.78, "film's_density_g/cm³": 5.48}, "site": "cell 3, site 142 (In2GaZn), an O that was chosen at random, apart from its cell's others", "that_O_in_the_perfect_film": {"its_metals_(and_how_many_O_each_has)": "Ga at 1.85 Å (4 O), In at 2.06 Å (5 O), In at 2.12 Å (5 O), Zn at 2.47 Å (5 O)", "Bader_charge_e": -1.31, "electron's_potential_energy_over_the_mean_at_O_eV": -0.04, "atoms_within_3.5_Å_xyz": "O 0.00 0.00 0.00; Ga -0.81 -1.65 -0.20; In 1.58 0.64 -1.17; In -0.45 0.90 1.87; Zn -2.17 0.79 -0.88; O -1.46 2.24 0.30; O -2.54 -0.99 -0.16; O 2.14 -2.07 -0.41; O -0.43 -2.74 1.22; O 0.86 2.64 -1.36; O 3.06 0.43 0.25; O -0.49 -2.50 -1.78; O -2.16 -0.12 2.49; O -1.86 0.28 -2.72; O 0.99 -0.06 3.19; O 1.12 2.36 2.15; O 1.03 0.50 -3.19"}, "cell's_gap_eV": {"r²SCAN": 1.78, "HSE06": 2.94, "DD-PBE0": 4.08, "HISS": 3.87, "HSE06, relaxed": 3.0}, "calculated_static_permittivity_in_the_correction": 11.3, "charges": [{"charge": "+1", "starting_structures": "25", "hydrogen_is": "H on metal", "hydrogen": [{"nearest_O_Å": 2.63, "its_metals": "Ga at 1.66 Å (3 O), In at 1.97 Å (5 O)", "Bader_charge_e": -0.47}], "from_the_chosen_site_Å": 0.24, "film's_change": {"furthest_move": "Ga by 1.63 Å", "move_over_0.5_Å": "1 Ga, 7 O, 1 In and 2 Zn", "bonds_broken": "1 In–O, 2 Ga–O and 2 Zn–O", "bonds_made": "5 In–O, 3 Ga–O and 4 Zn–O"}, "atoms_within_3.5_Å_xyz": "H 0.00 0.00 0.00; Ga -0.84 -1.43 -0.03; In 1.63 0.45 -1.02; O 1.84 -1.86 -0.27; O -2.54 -0.79 0.09; Zn -2.40 0.97 -0.70; O -1.51 2.25 0.54; O 0.93 2.50 -1.02; O -0.69 -2.37 -1.59; O -0.58 -2.61 1.35; O 0.81 -0.27 2.94; O 0.83 0.48 -2.93; O 2.93 0.42 0.89; In -0.74 1.30 2.71; O -2.14 0.29 -2.53", "H's_wavenumbers_cm⁻¹": [1575, 1003, 646], "formation_energy_eV": {"r²SCAN": 3.25, "HSE06": 3.53, "DD-PBE0": 4.15, "HISS": 4.5, "HSE06, relaxed": 3.57}, "of_which_the_images'_correction_in_r²SCAN_eV": 0.08, "a_lower_form_one_hop_away": {"hop": "from H on metal to a hydroxyl", "barrier_in_r²SCAN_eV": 1.67, "formation_energy_eV": {"r²SCAN": 2.74, "HSE06": 2.85, "DD-PBE0": 3.46, "HISS": 3.8, "HSE06, relaxed": 2.89}}, "to_add_for_a_free_energy_eV": {"note": "Those two gases can't be in equilibrium together. In H₂, water sets a far lower potential for O, which wasn't calculated."}}, {"charge": "0", "starting_structures": "10, of which 6 gave electrons to the conduction band and 2 trapped their charge elsewhere in the film", "hydrogen_is": "H on metal", "hydrogen": [{"nearest_O_Å": 2.632, "its_metals": "Ga at 1.60 Å (3 O), In at 2.23 Å (4 O)", "Bader_charge_e": -0.42}], "trapped_electrons": {"of_the_highest_filled_level": "In with 4 O has 21% (and gains 0.43 e), In with 4 O has 15% (and gains 0.33 e)", "closest_of_those_metals": "In–In at 2.93 Å, against 3.65 in the perfect film"}, "from_the_chosen_site_Å": 0.97, "film's_change": {"furthest_move": "In by 1.75 Å", "move_over_0.5_Å": "2 In, 4 O, 1 Ga and 1 Zn", "bonds_broken": "3 In–O and 4 Ga–O", "bonds_made": "4 In–O, 4 Ga–O and 1 Zn–O"}, "trapped_electrons'_Kohn–Sham_level_eV": {"r²SCAN": -0.93, "HSE06": -1.64, "DD-PBE0": -2.68, "HISS": -2.33}, "formation_energy_eV": {"r²SCAN": 4.77, "HSE06": 4.63, "DD-PBE0": 4.69, "HISS": 4.94}}, {"charge": "−1", "starting_structures": "118, of which 40 gave electrons to the conduction band, 5 trapped their charge elsewhere in the film and 4 went to another place or bonding", "hydrogen_is": "H on metal", "hydrogen": [{"nearest_O_Å": 2.656, "its_metals": "Ga at 1.56 Å (3 O)", "Bader_charge_e": -0.4}], "trapped_electrons": {"of_the_highest_filled_level": "In with 4 O has 19% (and gains 0.65 e), In with 4 O has 16% (and gains 0.54 e)", "closest_of_those_metals": "In–In at 2.70 Å, against 3.65 in the perfect film"}, "from_the_chosen_site_Å": 1.36, "film's_change": {"furthest_move": "In by 1.81 Å", "move_over_0.5_Å": "2 In, 5 O, 1 Ga and 1 Zn", "bonds_broken": "3 In–O and 4 Ga–O", "bonds_made": "3 In–O, 4 Ga–O and 2 Zn–O"}, "atoms_within_3.5_Å_xyz": "H 0.00 0.00 0.00; Ga -0.81 -1.17 0.64; In 0.84 1.77 1.69; O 0.90 1.25 -2.17; Zn -2.32 1.29 0.13; O 2.02 -1.51 0.83; O -2.56 -0.55 0.78; O -0.64 -2.64 -0.47; O -2.08 0.81 -1.70; O -0.48 -1.89 2.39; Zn -2.16 -1.19 -1.92; In 1.43 -2.76 -0.74; O -1.50 2.64 1.29; O 0.75 3.24 0.16; Zn 0.79 -0.36 -3.28; In -0.80 2.40 -2.27; In -0.51 0.17 3.39; O 2.87 1.19 1.56", "H's_wavenumbers_cm⁻¹": [1888, 714, 650], "trapped_electrons'_Kohn–Sham_level_eV": {"r²SCAN": -0.75, "HSE06": -1.47, "DD-PBE0": -2.49, "HISS": -2.1, "HSE06, relaxed": -1.49}, "formation_energy_eV": {"r²SCAN": 4.27, "HSE06": 3.79, "DD-PBE0": 3.35, "HISS": 3.66, "HSE06, relaxed": 3.77}, "of_which_the_images'_correction_in_r²SCAN_eV": 0.1, "to_add_for_a_free_energy_eV": {"note": "Those two gases can't be in equilibrium together. In H₂, water sets a far lower potential for O, which wasn't calculated."}}], "level_(+1/−1)_from_the_conduction_edge_eV": {"r²SCAN": 0.51, "HSE06": 0.13, "DD-PBE0": -0.4, "HISS": -0.42, "HSE06, relaxed": 0.1}, "that_level_with_the_lower_forms_one_hop_away_eV": {"r²SCAN": 0.76, "HSE06": 0.47, "DD-PBE0": -0.06, "HISS": -0.07, "HSE06, relaxed": 0.44}, "stable_charge_at_the_conduction_edge,_before_any_hop": {"r²SCAN": "+1", "HSE06": "+1", "DD-PBE0": "−1", "HISS": "−1", "HSE06, relaxed": "+1"}, "those_methods_agree_on_it": false, "formation_energy_of_this_site's_vacancy_with_no_H,_before_any_settling_elsewhere,_by_charge_eV": {"+2": {"r²SCAN": 4.07, "HSE06": 4.52, "DD-PBE0": 5.59, "HISS": 5.74, "HSE06, relaxed": 4.6}, "0": {"r²SCAN": 3.55, "HSE06": 3.34, "DD-PBE0": 3.42, "HISS": 3.72, "HSE06, relaxed": 3.35}}, "energy_of_filling_it_from_H₂,_for_each_H,_with_electrons_at_the_conduction_edge_eV": {"from charge 0 to +1": {"r²SCAN": -0.3, "HSE06": 0.19, "DD-PBE0": 0.73, "HISS": 0.78, "HSE06, relaxed": 0.22}, "from charge +2 to +1": {"r²SCAN": -0.82, "HSE06": -0.99, "DD-PBE0": -1.44, "HISS": -1.24, "HSE06, relaxed": -1.03}}, "notes": ["At charge +1, the film doesn't go back once the defect is undone, but in r²SCAN stays 0.09 eV over where it began.", "At charge 0, the program warns of unconfirmed_state in r²SCAN.", "At charge 0, relaxing in HSE06 led to another structure, with a move of 0.7 Å, so that has no value.", "At charge −1, the film doesn't go back once the defect is undone, but in r²SCAN stays 0.70 eV over where it began."], "note_on_the_runs": "A run of rough relaxations has up to four, with the time of all and the steps of the longest.", "run_times": ["rough r²SCAN relaxations of a search, in our DFT code, 12 runs (168 atoms): 55 to 696 s each on 8 vCPUs (AMD EPYC, Intel Xeon).", "relaxations with a learned potential, and not DFT, 2 runs (168 atoms): 3 to 6 s each on one shared H100.", "rough r²SCAN relaxations of a search, in our DFT code, 74 runs (168 atoms): 73 to 3,103 s each on 4 vCPUs (AMD EPYC, AMD EPYC 9755, Intel Xeon).", "r²SCAN relaxation and single point, in our DFT code, 7 runs (168 atoms): 186 to 940 s each on 8 vCPUs (AMD EPYC, AMD EPYC 9755, Intel Xeon).", "single points in HSE06, DD-PBE0, HISS, with the search for lower states, in our DFT code, 4 runs (168 atoms): 44 to 184 s each on one H100.", "HSE06 relaxation and single point, in our DFT code, 4 runs (168 atoms): 26 to 73 s each on one H100.", "r²SCAN force constants by finite differences, in our DFT code, 3 runs (168 atoms): 186 to 306 s each on 8 vCPUs (AMD EPYC, AMD EPYC 9755, Intel Xeon).", "the molecule O₂ in each method, in our DFT code (2 atoms): 68 s on one H200.", "the molecule H₂ in each method, in our DFT code (2 atoms): 68 s on one H200.", "single points in HSE06, DD-PBE0, HISS, with the search for lower states, in our DFT code (168 atoms): 39 s on one H200.", "HSE06 relaxation and single point, in our DFT code (168 atoms): 19 s on one H200.", "single points in r²SCAN, HSE06, DD-PBE0, HISS, with the search for lower states, in our DFT code (168 atoms): 130 s on one H200.", "single points in HSE06, with the search for lower states, in our DFT code (168 atoms): 36 s on one H200."]}